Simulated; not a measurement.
{"material": "amorphous Ti₇₉Al₂₁ oxide", "family": "optical oxide films and glasses", "design": {"base": "Ti", "second": "Al", "second_percent": 21, "third": null, "third_percent": 0, "fourth": null, "fourth_percent": 0}, "nominal_atomic_percent": {"Al": 7.25, "O": 65.46, "Ti": 27.29}, "method": "One cell of this glass, which learned potentials quenched from the melt and DFT then relaxed. One cell's values scatter about the glass's. Springs kept the hot anions from pairing. So fast a quench leaves more disorder than a real glass has, and the composition may really crystallise or unmix. VASP then calculated the cells in r²SCAN+rVV10 at one k-point, without spin. A cell counts as relaxed if no force is over 0.15 eV/Å. A learned potential proposes how the ions follow a strain or a field, and directions in which it slides are pinned. That can leave one cell's modulus a fifth too high. The moduli are Voigt's averages, an upper bound. Neighbours are counted within 1.32 times the cation's usual distance to its three nearest anions, and their means are over the cations. The mean bond length averages each kind of bond's median. The formation energy is from the elements' crystals and molecules, whose runs had their own cutoff and k-meshes, with no correction. The electrons' responses are plain r²SCAN's. The spectrum is of independent electrons on a finer mesh, with the empty bands raised by HSE06's shift. Tauc's line is fitted where α is 30,000 to 200,000 per cm, and no gap is given where it ends well below the cells' lowest transitions. The index is at 633 nm, from ε∞ in a finite field, with that spectrum's dispersion.", "check_against_measurements": {"summary": "Against measurements on dense films and bulk glasses of oxides and oxynitrides, this method's mean error, and its root-mean-square error in a change, were: density 1% low and 5% (45 cases); Young's modulus 18% low and 21% (29 cases); index 1% high and 3% (34 cases); dielectric constant κ 3% low and 37% (76 cases); Tauc gap 13% low and 23% (31 cases, and 1 with no value). Over amorphous materials of all sorts, they were 1% high and 2% for 50 bond lengths, and 1% high and 13% for 53 coordination numbers. No formation energy or thermal conductivity was compared.", "properties": {"density": {"bar": "met", "least_change_taken_as_resolved": "12%"}, "Young's modulus": {"bar": "missed, with an error in a change of 21% (23% among films), against a bar of 11% and 64% for predicting no change", "least_change_taken_as_resolved": "26%"}, "refractive index": {"bar": "missed, with an error in a change of 4.1% among films, against a bar of 3.5% and 19% for predicting no change", "least_change_taken_as_resolved": "7%"}, "dielectric constant κ": {"bar": "missed, with an error in a change of 37% (45% among films), against a bar of 15% and 90% for predicting no change", "least_change_taken_as_resolved": "57%"}, "Tauc gap": {"bar": "missed, with an error in a change of 23%, against a bar of 9% and 39% for predicting no change", "least_change_taken_as_resolved": "26%"}, "mean bond length": {"bar": "missed, with an error in a change of 2.7% among films, against a bar of 2% and 22% for predicting no change", "least_change_taken_as_resolved": "4%"}, "mean coordination number": {"bar": "missed, with an error in a change of 13% (15% among films), against a bar of 10% and 69% for predicting no change", "least_change_taken_as_resolved": "17%"}}}, "atoms_in_the_cell": {"Al": 8, "O": 68, "Ti": 28}, "density_g_per_cm3": 3.776, "youngs_modulus_gpa": 133.512, "mean_coordination": 5.389, "mean_bond_length_angstrom": 1.915, "formation_energy_ev_per_atom": -3.258, "bulk_modulus_gpa": 101.589, "shear_modulus_gpa": 52.114, "failures": [], "structure_from_the_learned_potential": {"cubic_cell_side_angstrom": 10.554, "positions_angstrom": {"Al": [[5.336, 3.0, 2.234], [7.727, 1.845, 1.68], [6.391, 1.571, 4.728], [3.587, 4.832, 6.919], [2.516, 9.115, 7.511], [1.75, 6.715, 5.387], [6.702, 4.432, 10.37], [8.054, 4.142, 5.473]], "O": [[7.934, 5.262, 6.844], [9.79, 3.723, 7.837], [2.964, 9.914, 2.337], [1.264, 2.263, 1.907], [9.628, 6.923, 3.374], [8.175, 5.204, 4.1], [3.879, 0.272, 0.184], [7.959, 7.216, 1.577], [5.947, 6.616, 2.744], [5.503, 1.075, 6.308], [7.001, 8.359, 10.162], [4.394, 8.319, 10.232], [6.393, 6.66, 5.166], [5.074, 3.527, 0.428], [10.129, 4.084, 2.551], [9.678, 9.013, 0.124], [3.337, 5.397, 8.602], [0.887, 0.524, 3.981], [2.12, 7.436, 7.083], [3.843, 1.968, 2.485], [8.326, 5.32, 9.872], [6.716, 2.419, 3.185], [4.497, 4.17, 3.382], [9.168, 1.526, 2.76], [3.418, 5.909, 5.475], [2.504, 3.121, 10.003], [0.399, 5.993, 8.788], [7.741, 8.639, 4.038], [3.539, 7.035, 2.751], [7.791, 10.27, 1.749], [1.556, 3.242, 4.36], [8.056, 1.521, 7.508], [1.473, 8.359, 4.62], [10.51, 6.171, 1.003], [2.76, 10.281, 5.971], [1.939, 8.62, 9.363], [9.664, 3.488, 4.986], [4.247, 9.41, 7.705], [10.072, 9.311, 2.763], [6.282, 10.539, 9.372], [8.336, 1.36, 10.509], [7.021, 3.216, 9.038], [4.619, 2.058, 8.52], [5.607, 5.865, 0.102], [7.709, 3.707, 1.163], [0.416, 1.714, 6.405], [0.045, 1.373, 9.158], [2.662, 4.561, 1.58], [8.704, 7.339, 7.808], [5.207, 0.277, 4.045], [5.43, 9.074, 1.842], [1.404, 5.916, 3.618], [1.396, 8.212, 1.58], [5.952, 1.376, 1.227], [0.981, 9.959, 7.644], [9.711, 9.776, 5.859], [1.376, 0.111, 0.151], [2.625, 6.346, 0.085], [10.262, 3.37, 10.509], [8.939, 10.026, 8.626], [0.367, 5.57, 5.82], [4.503, 8.42, 4.942], [7.828, 0.543, 4.944], [6.863, 9.093, 6.834], [6.844, 2.986, 5.688], [5.799, 7.053, 8.057], [5.161, 4.192, 7.067], [2.194, 3.789, 6.919]], "Ti": [[1.977, 6.696, 8.894], [7.98, 9.988, 10.356], [4.685, 6.784, 4.278], [7.622, 6.896, 3.539], [3.546, 4.627, 10.407], [0.167, 10.025, 9.286], [6.002, 2.707, 7.433], [9.775, 7.749, 1.555], [8.208, 10.329, 6.692], [1.356, 9.39, 3.202], [1.165, 2.109, 0.051], [2.88, 3.406, 3.062], [9.185, 5.666, 8.259], [6.014, 7.447, 0.988], [2.753, 9.354, 0.439], [7.095, 7.118, 6.866], [9.423, 4.602, 0.867], [8.882, 2.315, 8.873], [0.549, 3.589, 6.403], [5.167, 1.325, 10.021], [5.534, 8.709, 8.89], [0.124, 2.332, 3.362], [10.179, 5.273, 4.023], [0.786, 0.131, 5.85], [4.567, 10.079, 5.811], [2.114, 6.406, 1.968], [8.53, 10.129, 3.416], [4.729, 0.08, 2.271]]}}, "structure_relaxed_by_dft": {"cubic_cell_side_angstrom": 10.516, "positions_angstrom": {"Al": [[5.324, 3.051, 2.261], [7.728, 1.937, 1.706], [6.316, 1.576, 4.696], [3.577, 4.799, 6.921], [2.482, 9.085, 7.484], [1.723, 6.67, 5.382], [6.677, 4.371, 10.313], [7.964, 4.09, 5.429]], "O": [[7.876, 5.188, 6.82], [9.725, 3.616, 7.833], [2.986, 9.873, 2.325], [1.29, 2.291, 1.93], [9.592, 6.891, 3.332], [8.138, 5.17, 4.074], [3.917, 0.319, 0.218], [7.932, 7.153, 1.526], [5.921, 6.572, 2.692], [5.484, 1.028, 6.283], [6.992, 8.312, 10.09], [4.402, 8.308, 10.174], [6.371, 6.609, 5.131], [5.079, 3.457, 0.45], [10.094, 4.065, 2.537], [9.65, 8.98, 0.029], [3.303, 5.425, 8.574], [0.889, 0.514, 3.95], [2.079, 7.406, 7.07], [3.852, 2.008, 2.513], [8.259, 5.262, 9.797], [6.707, 2.469, 3.191], [4.486, 4.227, 3.414], [9.13, 1.488, 2.758], [3.397, 5.871, 5.479], [2.593, 3.145, 9.995], [0.391, 5.905, 8.765], [7.69, 8.598, 4.017], [3.51, 7.041, 2.756], [7.809, 10.096, 1.724], [1.525, 3.23, 4.37], [7.907, 1.609, 7.338], [1.438, 8.315, 4.619], [10.494, 6.163, 0.979], [2.718, 10.237, 5.943], [1.935, 8.63, 9.338], [9.592, 3.455, 4.975], [4.21, 9.373, 7.665], [10.059, 9.275, 2.722], [6.283, 0.02, 9.38], [8.385, 1.369, 0.038], [6.916, 3.034, 9.093], [4.557, 1.96, 8.446], [5.503, 5.781, 0.059], [7.689, 3.733, 1.176], [0.355, 1.671, 6.345], [0.196, 1.418, 9.1], [2.707, 4.581, 1.583], [8.693, 7.28, 7.751], [5.172, 0.282, 4.016], [5.43, 9.016, 1.822], [1.396, 5.866, 3.623], [1.387, 8.188, 1.561], [6.011, 1.323, 1.267], [0.908, 9.871, 7.596], [9.61, 9.738, 5.783], [1.41, 0.136, 0.181], [2.628, 6.376, 0.096], [10.284, 3.375, 10.498], [8.926, 10.332, 8.604], [0.332, 5.528, 5.823], [4.49, 8.37, 4.922], [7.751, 0.551, 4.89], [6.835, 9.063, 6.877], [6.653, 3.037, 5.618], [5.781, 7.031, 8.024], [5.154, 4.205, 7.199], [2.182, 3.75, 6.921]], "Ti": [[1.935, 6.691, 8.871], [7.932, 9.983, 10.358], [4.671, 6.715, 4.244], [7.598, 6.857, 3.489], [3.611, 4.722, 10.372], [0.232, 10.026, 9.301], [5.973, 2.66, 7.414], [9.732, 7.737, 1.522], [8.122, 10.354, 6.632], [1.379, 9.342, 3.186], [1.245, 2.16, 0.059], [2.87, 3.437, 3.084], [9.146, 5.579, 8.203], [5.966, 7.435, 0.942], [2.807, 9.343, 0.443], [7.078, 7.057, 6.835], [9.406, 4.607, 0.847], [8.895, 2.055, 8.808], [0.524, 3.543, 6.415], [5.173, 1.446, 9.999], [5.558, 8.722, 8.81], [0.137, 2.308, 3.367], [10.12, 5.229, 4.022], [0.747, 0.081, 5.816], [4.528, 10.014, 5.779], [2.092, 6.388, 1.968], [8.521, 10.072, 3.418], [4.757, 0.101, 2.233]]}}, "run_times": ["melt and quench on the learned potential PET-MAD-S 1.6 (with VASP's single points, to correct its pressure), 6 runs (96 to 104 atoms): 3,726 to 5,512 s each on 4 vCPUs (AMD EPYC, Intel Xeon).", "r²SCAN+rVV10 relaxation in VASP, 6 runs (96 to 104 atoms): 433 to 5,343 s each on 16 vCPUs (AMD EPYC, Intel Xeon).", "r²SCAN response to a field in VASP, 4 runs (96 to 101 atoms): 851 to 1,920 s each on 16 vCPUs (AMD EPYC, Intel Xeon).", "r²SCAN+rVV10 force constants in VASP, 4 runs (96 to 101 atoms): 756 to 1,963 s each on 16 vCPUs (AMD EPYC).", "r²SCAN+rVV10 elastic constants in VASP, 6 runs (96 to 104 atoms): 1,155 to 2,435 s each on 16 vCPUs (AMD EPYC, Intel Xeon).", "HSE06 levels in VASP, 4 runs (96 to 101 atoms): 194 to 275 s each on 16 vCPUs (AMD EPYC).", "r²SCAN optical spectrum in VASP, 4 runs (96 to 101 atoms): 435 to 1,121 s each on 16 vCPUs (AMD EPYC, Intel Xeon)."]}